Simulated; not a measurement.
{"formula": "Al2SiO4(OH)2", "space_group": "Pnma", "property": "relaxed structure and ground state", "method": {"name": "SCAN", "program": "VASP 6.6.1", "in_general": "The crystal is relaxed with density functional theory in VASP, a plane-wave PAW code, using SCAN, a meta-GGA functional, with spin. DFT starts from a learned potential's guess (PET-MAD or PET-OMat) where that lies near the starting structure, and from the starting structure too where the guess goes far. A few collinear magnetic orders are tried wherever a moment survives, and the relaxation keeps the starting symmetry unless such an order lowers it. All this is at 0 K, for perfectly ordered crystals, without zero-point energy, spin–orbit coupling, a Hubbard U or long-range dispersion forces. VASP gives the energies, forces and stresses, and our own optimiser moves the atoms and the cell, with the stress corrected for the finite cutoff.", "caveats": ["The real crystal has each H in one of two places at random. This is an ordered model of it."]}, "values": {"volume_Å3_per_atom": 8.05, "density_g_per_cm3": 3.38, "formation_energy_eV_per_atom": -2.649, "band_gap_eV": 6.36, "least_direct_gap_eV": 6.36, "magnetic_order": "none"}, "structure": {"cell": {"a": 8.939, "b": 8.508, "c": 4.658}, "sites": [["Al", "8d", 0.1298, 0.0807, 0.0953], ["H", "8d", 0.222, 0.1356, 0.5531], ["Si", "4c", 0.439, 0.25, 0.8983], ["O", "4c", 0.0298, 0.25, 0.2953], ["O", "4c", 0.2541, 0.25, 0.9309], ["O", "8d", 0.0078, 0.595, 0.2124], ["O", "8d", 0.248, 0.5626, 0.9067]], "relaxed_in": "SCAN", "starting_structure": "a calculated one from the Open Quantum Materials Database", "before_relaxation": {"space_group": "Pnma", "cell": {"a": 8.948, "b": 8.479, "c": 4.662}, "sites": [["Al", "8d", 0.1298, 0.0802, 0.0974], ["H", "8d", 0.2211, 0.1383, 0.5615], ["Si", "4c", 0.4392, 0.25, 0.9004], ["O", "4c", 0.0276, 0.25, 0.2897], ["O", "4c", 0.2531, 0.25, 0.9283], ["O", "8d", 0.0061, 0.5933, 0.2162], ["O", "8d", 0.2482, 0.5652, 0.9115]]}}, "notes_on_the_results": {"notes": ["Relaxed Al₂SiO₄(OH)₂: space group Pnma, 44 atoms in the primitive cell, 8.05 Å³ per atom, 3.38 g/cm³", "Neighbours: Al has 6 O at 1.82 to 1.97 Å [AlO₆ octahedron, angles 84 to 100°]. H has 1 O at 0.96 Å, and faces 1 O at 2.03 Å (O–H···O 152°). Si has 4 O (1 at 1.64, 2 at 1.65 and 1 at 1.66 Å) [SiO₄ tetrahedron, angles 106 to 114°]. O1, O2 and O3 have 1 Si at 1.64 to 1.66 Å and 2 Al at 1.89 to 1.97 Å. O4 has 1 H at 0.96 Å and 2 Al at 1.82 and 1.84 Å (Al–O–Al 141°). The shortest Al–Al distance is 2.84 Å and Al–Si 3.20 Å.", "Formation energy: −2.649 eV per atom, from fcc Al (space group Fm-3m), H₂ molecules, Si (space group Fd-3m) and O₂ molecules.", "Magnetism: no moments survive from a start with parallel spins.", "Band gap (SCAN): 6.36 eV, direct, at Γ."]}, "run_times": {"this_calculation": ["The learned potential PET-MAD, first guess at the structure, which DFT may not use (44 atoms): 22 s on 4 vCPUs (AMD EPYC).", "VASP, SCAN single point (44 atoms, 16 k-points, spin-polarised, light settings): 13 min on 4 vCPUs (AMD EPYC).", "VASP, SCAN single point (44 atoms, 60 k-points): 6.1 min on 16 vCPUs (AMD EPYC).", "The learned potential PET-OMat, finite-difference Hessian to precondition DFT's relaxation (44 atoms): 14 s on 4 vCPUs (Intel Xeon).", "VASP, SCAN relaxation (44 atoms, 16 k-points, 5 steps): 7.3 min on 16 vCPUs (AMD EPYC).", "VASP, SCAN single point with band energies (44 atoms, 24 k-points, bands at 62 k-points): 17 min on 16 vCPUs (AMD EPYC).", "Together these used 9.1 vCPU-hours."]}}